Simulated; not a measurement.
{"formula": "Ba2B10O17", "space_group": "P-1", "property": "relaxed structure and ground state", "method": {"name": "r²SCAN", "program": "VASP 6.6.1", "in_general": "The crystal is relaxed with density functional theory in VASP, a plane-wave PAW code, using r²SCAN, a meta-GGA functional, with spin. DFT starts from a learned potential's guess (PET-MAD or PET-OMat) where that lies near the starting structure, and from the starting structure too where the guess goes far. A few collinear magnetic orders are tried wherever a moment survives, and the relaxation keeps the starting symmetry unless such an order lowers it. All this is at 0 K, for perfectly ordered crystals, without zero-point energy, spin–orbit coupling, a Hubbard U or long-range dispersion forces. VASP gives the energies, forces and stresses, and our own optimiser moves the atoms and the cell, with the stress corrected for the finite cutoff."}, "structure": {"cell": {"a": 6.731, "b": 9.927, "c": 10.104, "alpha": 76.13, "beta": 82.76, "gamma": 72.89}, "sites": [["Ba", "2i", 0.2278, 0.4775, 0.2092], ["Ba", "2i", 0.2478, 0.0217, 0.278], ["B", "2i", 0.0144, 0.7683, 0.4742], ["B", "2i", 0.1362, 0.2498, 0.9799], ["B", "2i", 0.2156, 0.7068, 0.8839], ["B", "2i", 0.2367, 0.5045, 0.5308], ["B", "2i", 0.2467, 0.1074, 0.6981], ["B", "2i", 0.2688, 0.9908, 0.9533], ["B", "2i", 0.273, 0.7991, 0.6299], ["B", "2i", 0.3011, 0.3892, 0.7826], ["B", "2i", 0.3576, 0.2438, 0.4766], ["B", "2i", 0.5026, 0.7295, 0.0111], ["O", "2i", 0.0508, 0.1339, 0.6604], ["O", "2i", 0.0695, 0.6648, 0.9767], ["O", "2i", 0.1333, 0.0979, 0.0086], ["O", "2i", 0.1213, 0.6239, 0.448], ["O", "2i", 0.1604, 0.3119, 0.8326], ["O", "2i", 0.1562, 0.7771, 0.7538], ["O", "2i", 0.1665, 0.2315, 0.4299], ["O", "2i", 0.1679, 0.8292, 0.5152], ["O", "2i", 0.2488, 0.4982, 0.6675], ["O", "2i", 0.2964, 0.2622, 0.0551], ["O", "2i", 0.3215, 0.0089, 0.8156], ["O", "2i", 0.3625, 0.8663, 0.0399], ["O", "2i", 0.3467, 0.3954, 0.4692], ["O", "2i", 0.3973, 0.1579, 0.6146], ["O", "2i", 0.4146, 0.67, 0.9199], ["O", "2i", 0.4743, 0.8022, 0.6259], ["O", "2i", 0.4698, 0.3734, 0.8513]], "relaxed_in": "r²SCAN", "starting_structure": "a measured one from the Crystallography Open Database", "before_relaxation": {"space_group": "P-1", "cell": {"a": 6.713, "b": 9.87, "c": 10, "alpha": 76.86, "beta": 83.2, "gamma": 73.33}, "sites": [["Ba", "2i", 0.2269, 0.4766, 0.2026], ["Ba", "2i", 0.2517, 0.0198, 0.2783], ["B", "2i", 0.0182, 0.7677, 0.4733], ["B", "2i", 0.1418, 0.2532, 0.9828], ["B", "2i", 0.2059, 0.7041, 0.8825], ["B", "2i", 0.2378, 0.5043, 0.5288], ["B", "2i", 0.2439, 0.1106, 0.6989], ["B", "2i", 0.2587, 0.995, 0.9553], ["B", "2i", 0.2772, 0.8027, 0.6299], ["B", "2i", 0.3035, 0.3872, 0.7813], ["B", "2i", 0.3543, 0.2433, 0.4757], ["B", "2i", 0.487, 0.7331, 0.0173], ["O", "2i", 0.0475, 0.135, 0.6623], ["O", "2i", 0.0517, 0.6559, 0.9628], ["O", "2i", 0.123, 0.1037, 0.0101], ["O", "2i", 0.1233, 0.6236, 0.4456], ["O", "2i", 0.1565, 0.3162, 0.8349], ["O", "2i", 0.157, 0.7825, 0.7529], ["O", "2i", 0.1627, 0.2303, 0.429], ["O", "2i", 0.1735, 0.8308, 0.5133], ["O", "2i", 0.248, 0.4976, 0.6664], ["O", "2i", 0.3154, 0.2558, 0.0539], ["O", "2i", 0.3202, 0.0135, 0.8183], ["O", "2i", 0.3457, 0.8702, 0.0435], ["O", "2i", 0.3471, 0.3961, 0.4653], ["O", "2i", 0.3942, 0.1611, 0.6153], ["O", "2i", 0.3974, 0.6653, 0.9311], ["O", "2i", 0.4782, 0.8061, 0.6269], ["O", "2i", 0.4793, 0.3664, 0.8446]]}}, "values": {"volume_Å3_per_atom": 10.78, "density_g_per_cm3": 3.48, "formation_energy_eV_per_atom": -2.76, "cohesive_energy_eV_per_atom": 6.67, "band_gap_eV": 6.48, "least_direct_gap_eV": 6.57, "magnetic_order": "none"}, "measured": ["Measured at an unlisted temperature: a = 6.713 Å, b = 9.870 Å, c = 10.000 Å, α = 76.86°, β = 83.20° and γ = 73.33° (Liu et al., Dalton Transactions, 2014; COD 7031260). The relaxed volume is 1.3% larger. In the measured cell, the relaxed fractional coordinates put every atom within 0.24 Å of its measured place."], "notes_on_the_results": {"notes": ["Relaxed Ba₂B₁₀O₁₇: space group P-1, 58 atoms in the primitive cell, 10.78 Å³ per atom, 3.48 g/cm³", "Neighbours: Ba1 and Ba2 have 10 O at 2.70 to 3.27 Å [1 more O at 3.40 to 3.46 Å]. B1, B2, B9 and B10 have 4 O at 1.44 to 1.51 Å. B3, B4, B5, B6, B7 and B8 have 3 O at 1.35 to 1.40 Å. O1, O2, O3, O4, O5, O6, O8, O11, O12, O15 and O17 have 2 B at 1.35 to 1.51 Å (119 to 137° apart) and 1 Ba at 2.74 to 3.06 Å. O7 and O10 have 2 B at 1.44 to 1.47 Å (119 to 121° apart) and 2 Ba at 2.76 to 2.98 Å. O9 has 2 B at 1.38 and 1.39 Å (136° apart) and 1 Ba at 3.25 Å. O13 and O14 have 2 B at 1.36 to 1.47 Å (122 to 138° apart) and 1 Ba at 2.70 to 2.71 Å. O16 has 2 B at 1.36 and 1.48 Å (127° apart) and 2 Ba at 3.14 and 3.27 Å. The shortest Ba–B distance is 3.14 Å.", "Formation energy: −2.760 eV per atom, from bcc Ba (space group Im-3m), α-rhombohedral B (space group R-3m) and O₂ molecules.", "Magnetism: no moments survive from a start with parallel spins.", "Band gap (r²SCAN): 6.48 eV, indirect, from the zone-boundary point k = (0.5, 0, 0) to Γ. The least direct gap is 6.57 eV, at Γ. Here k is in the reciprocal axes of the conventional cell."]}, "run_times": {"this_calculation": ["The learned potential PET-MAD, first guess at the structure, which DFT may not use (58 atoms): 33 s on 4 vCPUs (AMD EPYC).", "VASP, r²SCAN single point, 2 runs (58 atoms): 16 min (12 k-points, spin-polarised, light settings) and 23 min (40 k-points) on 16 vCPUs (AMD EPYC).", "The learned potential PET-OMat, finite-difference Hessian to precondition DFT's relaxation (58 atoms): 25 s on 4 vCPUs (Intel Xeon).", "VASP, r²SCAN relaxation (58 atoms, 12 k-points, 10 steps): 67 min on 16 vCPUs (AMD EPYC).", "VASP, r²SCAN single point with band energies (58 atoms, 18 k-points, bands at 121 k-points): 43 min on 16 vCPUs (AMD EPYC).", "Together these used 40 vCPU-hours."]}}